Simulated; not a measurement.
{"formula": "Sr2Co2GaC", "space_group": "Immm", "property": "plasma frequency and Fermi velocity", "method": {"name": "r²SCAN", "program": "The DFT code and BoltzTraP2 26.3.1", "known_error": "In our tests on 28 metals, its plasma frequencies missed the measured ones by 13% in the median and were mostly too high, most of all in the magnets Fe and FeSn, at 1.7 and 2.6 times the measured."}, "notes": ["BoltzTraP2 interpolated the bands from 1845 irreducible k-points. The sums over the Fermi surface are at 300 K, without spin–orbit coupling. The plasma frequency is Drude's, unscreened. All electrons are taken to have one mean free path λ, which isn't calculated. Correlations that make electrons heavier are left out.", "These are the figures of the magnetic order that is given, and can change much with that order.", "The remaining notes are on the crystal's structure and ground state.", "r²SCAN puts the magnetic metals Cr, Fe and Co too low in energy beside many of their compounds, so one that has been made can seem unstable, most of all where that element is among its competing phases.", "r²SCAN can give a metal moments that are too large, or that the real one lacks, and can choose the wrong order."], "structure": {"cell": {"a": 4.164, "b": 6.083, "c": 9.455}, "sites": [["Sr", "4i", 0, 0, 0.3123], ["Co", "4g", 0, 0.2068, 0], ["Ga", "2b", 0, 0.5, 0.5], ["C", "2d", 0.5, 0, 0.5]], "relaxed_in": "r²SCAN", "starting_structure": "a calculated one, made by putting other elements into a structure from the Materials Project or the Crystallography Open Database and relaxing it with the learned potential PET-OMat"}, "values": {"plasma_frequency_eV": 2.35, "rms_fermi_velocity_1e5_m_per_s": 3.3, "resistivity_times_mean_free_path_1e-16_ohm_m2": 34.4, "lowest_plasma_frequency_eV": 0.69, "highest_plasma_frequency_eV": 3.12, "resistivity_times_mean_free_path_along_best_axis_1e-16_ohm_m2": 21.8, "resistivity_times_mean_free_path_along_worst_axis_1e-16_ohm_m2": 226}, "ground_state": {"method": "r²SCAN", "program": "dft", "energy_above_hull_meV_per_atom": 93, "magnetic_order": "antiferromagnetic"}, "notes_on_the_results": {"notes": ["The plasma frequency is 3.12 eV along a, 2.51 along b and 0.69 along c, with a root mean square of 2.35. On their own k-mesh, these sums have 0.39 states per eV and atom at the Fermi level.", "The resistivity times λ is 21.8 × 10⁻¹⁶ Ω m² along a, 27.1 along b and 226 along c, with a harmonic mean of 34.4."]}, "run_times": {"this_property": ["r²SCAN single point with band energies, 10 runs (12 atoms, 384 k-points, spin-polarised): from 33 s (bands at 107 k-points) to 2.0 min (bands at 270 k-points) on 16 vCPUs, summing to 11 min.", "BoltzTraP2, band interpolation and Boltzmann transport, 4 runs (12 atoms, 10 bands): from 3 s (107 irreducible k-points) to 18 s (1,845 irreducible k-points) on 4 vCPUs (AMD EPYC), summing to 31 s.", "Together these used 2.9 vCPU-hours."]}}